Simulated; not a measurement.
{"formula": "MnRhIrGa", "space_group": "F-43m", "property": "magnetic moments under pressure", "method": {"name": "r²SCAN, from cells of slightly less and more volume with the shape and atoms relaxed, at 0 K", "program": "dft", "known_error": "In our tests of r²SCAN on three strongly magnetic metals, the net moment's fall with pressure was within 12% of the measured one in two of them, but three times too small in YFe₂, and in 29 crystals whose d ln m/d ln V was 1 or more, another meta-GGA found no magnetic order in half, and typically differed by a factor of two in the rest."}, "notes": ["The values leave out spin–orbit coupling.", "The remaining notes are on the crystal's structure and ground state.", "r²SCAN can give a metal moments that are too large, or that the real one lacks, and can choose the wrong order."], "caution": "The crystal's structure or ground state is in some doubt; see the notes after the results.", "values": {"log_moment_slope_with_log_volume": 0.48, "hydrostatic_bulk_modulus_GPa": 217}, "structure": {"cell": {"a": 6.039}, "sites": [["Mn", "4a", 0, 0, 0], ["Rh", "4c", 0.25, 0.25, 0.25], ["Ir", "4d", 0.75, 0.75, 0.75], ["Ga", "4b", 0.5, 0.5, 0.5]], "relaxed_in": "r²SCAN", "starting_structure": "a calculated one from the Alexandria database"}, "ground_state": {"method": "r²SCAN", "program": "dft", "energy_above_hull_meV_per_atom": 17, "magnetic_order": "antiferromagnetic"}, "notes_on_the_results": {"notes": ["With 2% less and more volume (steps of 0.02 in ln V), and the shape and atoms relaxed, in the same magnetic order, the pressure changes by +4.56 and −4.13 GPa, which is a bulk modulus of 217 GPa.", "The integral of the spin density's size, which is 1.12 μB per atom, changes by −0.96% when squeezed and by +0.96% when stretched, so d ln m/d ln V is 0.48.", "The remaining notes are on the crystal's structure and ground state.", "In its magnetic order, a distortion strains the crystal by up to 0.2% and shifts atoms by up to 0.01 Å, which is averaged out in the structure that is given."]}, "run_times": {"this_property": ["r²SCAN relaxation in a fixed cell, 5 runs (8 atoms, 864 k-points, spin-polarised): from 17 s (1 step) to 36 s (4 steps) on 16 vCPUs (Intel Xeon), summing to 2.2 min."]}}